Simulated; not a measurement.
{"formula": "CsTl2RhF6", "space_group": "P2_1/c", "property": "relaxed structure and formation energy", "method": {"name": "r²SCAN", "program": "our DFT code", "known_error": "On oxides and halides in our tests, it missed measured formation enthalpies by 0.07 eV per atom and volumes by 1% on average. Its competing phases and elements may have used any of our builds. Put on one zero, their energies agreed within 0.13 meV per atom in nine of ten, but about one magnetic run in fifty ended in another state."}, "notes": ["The values with spin–orbit coupling rest on a further run, with no atom moved. All the others leave it out. In our tests on six compounds, our DFT code and VASP differed by 0.01 eV per atom on average in the coupling's effect on the formation energy.", "The hull is built from a list of measured and predicted phases of these elements, in the same method. Most of those were relaxed by a learned potential and then loosely by DFT, which in a few left the potential's cell as it was.", "In our tests the cohesive energies of 22 transition metals missed by 0.4 eV per atom on average, and a compound carries its elements' errors in proportion.", "Without spin–orbit coupling, which lowers free atoms of Tl, Pb, Bi and Po, the cohesive energy is too high.", "A label such as F1 counts that element's sites, in the structure's order.", "The formation energy is relative to bcc Cs, hcp Tl, fcc Rh and F₂ molecules.", "Our list of phases has no other structure of this formula, so none was compared.", "In our tests on compounds of Rh, Ir, Pd, Pt or Au with oxygen or a halogen, the gap in r²SCAN was typically 30 to 50% narrower than HSE06's, which may itself be too wide.", "With spin–orbit coupling a gap in r²SCAN is usually too narrow, so it needn't be nearer the real one than the gap without."], "values": {"formation_energy_eV_per_atom": -2.146, "energy_above_hull_meV_per_atom": 29, "cohesive_energy_eV_per_atom": 3.7, "band_gap_eV": 2.4, "gap_is_direct": true, "least_direct_gap_eV": 2.4, "density_g_per_cm3": 6.31, "volume_Å3_per_atom": 19.95, "magnetic_order": "none", "formation_energy_with_spin_orbit_eV_per_atom": -2.111, "band_gap_with_spin_orbit_eV": 2.27, "least_direct_gap_with_spin_orbit_eV": 2.31, "dimensions_of_bonding": 3, "is_polar": false, "nearest_neighbours_Å": {"Rh–F": 1.99, "Tl–F": 2.65, "Cs–F": 2.89}, "neighbours": {"Cs": "6 F (2 at 2.89, 2 at 2.96 and 2 at 3.01 Å)", "Tl": "6 F at 2.65 to 2.98 Å [1 more F at 3.46 Å]", "Rh": "6 F at 1.99 Å [RhF₆ octahedron]", "F1": "1 Rh at 1.99 Å, 2 Tl at 2.79 and 2.83 Å and 1 Cs at 2.96 Å", "F2": "1 Rh at 1.99 Å, 2 Tl at 2.65 and 2.70 Å and 1 Cs at 2.89 Å", "F3": "1 Rh at 1.99 Å, 2 Tl at 2.66 and 2.98 Å and 1 Cs at 3.01 Å"}, "shortest_distances_of_other_pairs_Å": {"Tl–Rh": 3.59, "Cs–Tl": 3.89}, "lowest_mixture_of_other_formulas": [{"formula": "Tl3RhF6", "space_group": "C2/m", "share_of_atoms": 0.5, "formation_energy_eV_per_atom": -1.935, "structure_is_by_analogy": true}, {"formula": "Cs2TlRhF6", "space_group": "Fm-3m", "share_of_atoms": 0.5, "formation_energy_eV_per_atom": -2.416, "structure_is_from": "the Materials Project"}], "energy_above_that_mixture_meV_per_atom": 29}, "structure": {"cell": {"a": 5.97, "b": 7.173, "c": 10.981, "beta": 121.93}, "sites": [["Cs", "2a", 0, 0, 0], ["Tl", "4e", 0.2428, 0.0319, 0.7298], ["Rh", "2d", 0.5, 0, 0.5], ["F", "4e", 0.2361, 0.0984, 0.3061], ["F", "4e", 0.2099, 0.6359, 0.0009], ["F", "4e", 0.4282, 0.2142, 0.5899]], "relaxed_in": "r²SCAN", "before_relaxation": {"source": "a calculated one from the Alexandria database", "space_group": "P2_1/c", "cell": {"a": 6.199, "b": 7.193, "c": 11.251, "beta": 123.21}, "sites": [["Cs", "2a", 0, 0, 0], ["Tl", "4e", 0.239, 0.0305, 0.729], ["Rh", "2d", 0.5, 0, 0.5], ["F", "4e", 0.2201, 0.0988, 0.3069], ["F", "4e", 0.224, 0.6408, 0.0073], ["F", "4e", 0.4392, 0.2163, 0.5936]]}}, "notes_on_the_results": {"notes": ["DFT reaches this structure both by itself and after a learned potential has taken the relaxation's first steps. No distortion of lower symmetry was looked for, except any that an order of spins or orbitals brings, so the crystal may be unstable against one.", "Through its 6 F, Tl shares edges with 1 Tl and 2 Rh, and corners with 4 Tl (Tl–F–Tl 109 to 116°) and 2 Rh. Through its 6 F, Rh shares edges with 4 Tl, and corners with 4 Tl. That count leaves out Cs.", "No moments survive from a start with parallel spins.", "The band gap is direct, at Γ. The valence bands are as high at the zone-boundary point k = (0.5, 0, 0), to within 0.01 eV. Here k is in the reciprocal axes of the conventional cell."]}, "run_times": {"relaxation_and_ground_state": ["The learned potential PET-MAD, first guess at the structure, which DFT may not use (20 atoms): 9 s on 4 vCPUs (AMD EPYC).", "Our DFT code, r²SCAN single point, 3 runs (20 atoms, 24 k-points): from 12 s to 32 s (spin-polarised) on 4 vCPUs (Intel Xeon), summing to 75 s.", "Our DFT code, r²SCAN single point (20 atoms, 96 k-points): 9 s on 16 vCPUs (Intel Xeon).", "Our DFT code, r²SCAN relaxation, 2 runs (20 atoms, 24 k-points): 10 s (4 steps) and 12 s (6 steps) on 16 vCPUs (Intel Xeon).", "Our DFT code, r²SCAN single point with band energies, 2 runs (20 atoms, 24 k-points): 8 s (bands at 24 k-points) and 15 s (bands at 73 k-points) on 16 vCPUs (Intel Xeon).", "Our DFT code, r²SCAN single point with band energies (20 atoms, 24 k-points, bands at 9 k-points): 18 s on 4 vCPUs (Intel Xeon).", "Our DFT code, r²SCAN+SOC single point with band energies, 2 runs (20 atoms, 24 k-points): 10 s (bands at 10 k-points) and 16 s (with a search for the band edges over many further k-points) on 16 vCPUs.", "Together these used 28 vCPU-minutes."]}}